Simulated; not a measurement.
{"formula": "NiB", "space_group": "I4_1/amd", "property": "orbital make-up of the electronic states", "method": {"name": "r²SCAN, with Löwdin's projections of the states", "program": "our DFT code", "known_error": "In our tests on 61 crystals, our DFT code and VASP agreed within 0.05 eV on a centre and 1 point on a share nine times in ten, but another choice of orbitals often changes a share by 10 to 60% of itself, and typically moves a centre by 0.1 eV, or by 0.3 for an early metal's d and 0.7 for a metal's p."}, "notes": ["Our DFT code projects the states on free atoms' orbitals, made orthogonal by Löwdin's method, and our own script averages over energy, so counts and shares are approximate.", "A shell's centre is the mean energy of the middle 80% of its filled states, over all its element's atoms, and its marks are the means around their 10% and 90% points. Its count includes its share of the bonds, so a formally empty shell has one too.", "Energies are from the Fermi level, and states are counted down to −12 eV, or −17 for B 2p. A shell may have gaps between its marks, so its centre is a mean and needn't be a level. Weight in a distant band can pull a mark far out, and the centre too.", "Densities of states are of both spins, and are converged to about 5%, except beside narrow peaks and in dips. Those at the Fermi level are averaged over about 0.1 eV, so beside a steep edge they take in its tail.", "The rest of the states lies in shells that aren't named, such as most elements' outer s, or in no orbital, as between the atoms. Most metals' empty p shells aren't projected on, so their neighbours' counts and shares take in part of that weight."], "caution": "The crystal's structure or ground state is in some doubt; see the notes after the results.", "values": {"filled_shells": {"Ni 3d": {"electrons_per_atom": 8.7, "centre_eV": -2.87, "lower_mark_eV": -5.3, "upper_mark_eV": -1.2}, "B 2p": {"electrons_per_atom": 2.7, "centre_eV": -5.8, "lower_mark_eV": -10.4, "upper_mark_eV": -1.8}}, "states_at_the_fermi_level_per_eV_per_atom": 0.62, "mean_states_per_eV_per_atom_in_ranges_from_the_fermi_level": {"−1.5 to 0 eV": 0.5, "−0.3 to 0 eV": 0.67, "0 to 0.3 eV": 0.33, "0 to 1.5 eV": 0.26}, "shares_at_the_fermi_level_percent": {"Ni 3d": 69, "B 2p": 26, "the rest": 5}, "states_at_the_fermi_level_per_eV_per_atom_of_its_element": {"Ni 3d": 0.85, "B 2p": 0.33}}, "structure": {"origin_choice": 2, "cell": {"a": 2.938, "c": 14.663}, "sites": [["Ni", "8e", 0, 0.25, 0.0737], ["B", "8e", 0, 0.25, 0.2157]], "relaxed_in": "r²SCAN", "starting_structure": "a guess, made by putting other elements into another crystal's structure, and relaxing or resizing it with learned potentials"}, "ground_state": {"method": "r²SCAN", "program": "our DFT code", "energy_above_hull_meV_per_atom": 20, "magnetic_order": "none"}, "notes_on_the_results": {"notes": ["Within 1.5 eV of the Fermi level the density of states, per eV and atom and averaged over about 0.1 eV, is highest (1.31) at the lower end of that range. Within 1.5 eV of the Fermi level it is lowest (0.11) at +0.85 eV.", "The remaining notes are on the crystal's structure and ground state.", "Another structure of this formula, a measured one (COD 9008947) in space group Cmcm, lies 18 meV per atom below the crystal."]}, "run_times": {"this_property": ["Our DFT code, r²SCAN single point with density of states (8 atoms, 12×12×12 k-mesh, 23×23×23 k-mesh for the density of states): 17 s on 16 vCPUs (AMD EPYC)."]}}